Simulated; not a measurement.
{"formula": "Y5Al3C4", "space_group": "P4/mbm", "property": "phonon-limited electrical resistivity", "method": {"name": "Harmonic phonons and their coupling to the electrons by linear response in r²SCAN, without spin–orbit coupling, and then the Boltzmann equation, whose result our own script scales to the converged plasma energy", "program": "dft", "known_error": "In our tests it gave 0.35 to 1.6 times the measured resistivities of 37 compounds, and typically 0.85 times."}, "notes": ["The mesh of phonons stands for a supercell 13 Å wide. The electrons' smearing of 0.4 eV, with which the phonons were calculated, can hide a weak charge-density wave. For the sums over the Fermi surface, the phonons and their coupling were interpolated onto a much denser mesh.", "The resistivity that is given without an axis is the inverse of the conductivity's mean over directions, the mean free path is a mean too, and the plasma energy a root mean square.", "In our tests on 20 superconductors, λ in r²SCAN was typically 1.5 times the value inferred from experiment."], "values": {"resistivity_300K_microohm_cm": 95, "resistivity_by_axis_300K_microohm_cm": {"a": 130, "c": 60}, "resistivity_rise_300K_percent_per_K": 0.41, "resistivity_77K_microohm_cm": 9.6, "resistivity_of_8nm_wire_along_best_of_three_axes_300K_microohm_cm": 72, "current_weighted_mean_free_path_300K_nm": 3.7, "drude_lifetime_300K_fs": 10, "electronic_thermal_conductivity_by_wiedemann_franz_300K_W_per_m_K": 7.7, "plasma_energy_eV": 2.3, "plasma_energy_by_axis_eV": {"a": 1.9, "c": 2.8}, "root_mean_square_fermi_speed_1e6_m_per_s": 0.31, "states_of_both_spins_at_fermi_level_per_eV_per_atom": 0.36, "electron_phonon_coupling_lambda": 0.44, "transport_electron_phonon_coupling": 0.46, "phonon_energy_below_which_half_of_the_transport_coupling_lies_meV": 26, "phonon_energy_below_which_half_of_the_resistivity_at_77K_lies_meV": 18}, "structure": {"cell": {"a": 10.904, "c": 3.514}, "sites": [["Y", "2c", 0, 0.5, 0.5], ["Y", "8i", 0.0504, 0.2293, 0], ["Al", "2b", 0, 0, 0.5], ["Al", "4h", 0.2043, 0.7043, 0.5], ["C", "4g", 0.1329, 0.6329, 0], ["C", "4h", 0.3378, 0.8378, 0.5]], "relaxed_in": "r²SCAN", "starting_structure": "a calculated one from the Materials Project"}, "ground_state": {"method": "r²SCAN", "program": "dft", "energy_above_hull_meV_per_atom": 10, "magnetic_order": "none"}, "notes_on_the_results": {"notes": ["In μΩ cm, the resistivity is 1207 times the transport coupling, λ_tr, over the square of the plasma energy in eV, times 0.87 for how fully 300 K excites the phonons, and times 1.00 for the rest: the current favours the states that scatter least, and the bands change within kT of the Fermi level. The rise with temperature and the value at 77 K are by Ziman's formula, which at 77 K lay 10 to 80% above the full Boltzmann equation in our tests.", "The wire is a square one along c, the best of three directions at right angles, whose walls scatter every electron diffusely. Wires in other directions may differ: in our two tests on cubic metals, they gave up to 7% more in NiAl, and about twice as much in ReO₃.", "The mean free path isn't scaled to the converged plasma energy, and its convergence with the mesh for the Fermi surface wasn't checked. With an eighth of the points on the mesh for the Fermi surface, the resistivity comes out 2% lower, and changes by up to 3% along single directions, and the wire's differs by under 1%. The full mesh's density of states is within 3% of the converged one. The phonons' own mesh wasn't refined. At q = (0.5, 0, 0), q = (0.5, 0, 0.5), q = (0.5, 0.5, 0) and q = (0.5, 0.5, 0.5) in the reciprocal axes of the cell that is given, where a distortion would double the primitive cell, the phonons are merely interpolated, so an instability there could be missed."]}, "run_times": {"this_property": ["r²SCAN single point (24 atoms, 32 k-points): 19 s on 4 vCPUs (Intel Xeon).", "r²SCAN single point (24 atoms, 224 k-points): 7 s on 16 vCPUs (AMD EPYC).", "r²SCAN relaxation (24 atoms, 108 k-points, 4 steps): 8 s on 16 vCPUs (AMD EPYC).", "r²SCAN DFPT electron–phonon coupling with its ground state, Boltzmann resistivity and Eliashberg equations (24 atoms, 108 k-points, 4-point q-mesh, 2,048-point fine k- and q-mesh): 95 min on 60 vCPUs (Intel Xeon).", "Together these used 95 vCPU-hours."]}}